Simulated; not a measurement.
{"material": "amorphous Ag₆Te₈₇Se₇", "nominal_atomic_percent": {"Ag": 6.0, "Se": 7.0, "Te": 87.0}, "how_its_cells_were_made": "The learned potential PET-MAD-S 1.6 cooled 6 melts of about 100 atoms (starting temperature 800 K) at 6.1 to 6.6 K/ps, under 1 GPa and with its pressure corrected to DFT's, to 45% of their starting temperature, and then to 300 K in a few ps. VASP, in r²SCAN+rVV10 without spin, then relaxed each glass's atoms and volume at 0 K. The melts were cooled under a load, which was chosen to bring six trial glasses near their measured densities. So fast a quench leaves more disorder than a real glass has, and the composition may really crystallise or unmix.", "cell": "Number 5 of 6. One cell's values scatter about the glass's.", "atoms_in_the_cell": {"Ag": 6, "Se": 7, "Te": 87}, "structure": {"method": "A learned potential's quench, last relaxed in r²SCAN+rVV10 by our DFT code.", "cubic_cell_side_angstrom": 15.063, "positions_angstrom": {"Ag": [[10.54, 14.37, 2.14], [9.72, 9.39, 12.76], [14.77, 7.3, 9.51], [3.65, 12.85, 14.42], [5.81, 10.33, 3.6], [7.66, 6.67, 2.63]], "Se": [[2.18, 11.54, 1.25], [5.3, 1.18, 12.34], [5.59, 5.5, 10.17], [6.56, 12.53, 11.21], [8.3, 3.94, 1.53], [10.21, 10.49, 3.26], [1.78, 5.95, 0.79]], "Te": [[9.25, 5.0, 6.29], [0.73, 9.91, 12.38], [3.25, 0.67, 4.96], [2.91, 2.12, 8.97], [11.86, 1.67, 1.37], [8.72, 14.83, 4.19], [12.22, 5.04, 6.77], [14.28, 1.45, 7.08], [14.93, 3.09, 14.02], [14.91, 2.09, 2.72], [1.44, 14.92, 1.56], [5.26, 4.3, 6.09], [5.2, 12.84, 4.65], [0.96, 0.62, 12.47], [3.35, 0.55, 14.21], [9.04, 12.35, 5.61], [0.14, 5.39, 7.55], [0.18, 10.26, 0.27], [8.05, 10.76, 1.91], [13.36, 6.41, 11.83], [10.1, 5.46, 14.27], [9.28, 0.59, 13.46], [10.13, 6.82, 3.84], [12.52, 9.02, 8.92], [5.6, 14.0, 2.09], [5.89, 1.77, 6.98], [5.17, 6.55, 1.47], [4.38, 8.54, 7.51], [11.94, 13.92, 12.78], [11.43, 12.53, 7.0], [8.25, 4.98, 12.27], [13.42, 11.0, 11.31], [2.78, 3.71, 14.99], [10.27, 12.49, 10.92], [10.87, 4.16, 2.55], [11.41, 8.54, 1.88], [8.58, 9.1, 6.76], [8.01, 2.77, 8.63], [12.85, 12.76, 1.73], [14.84, 8.59, 2.81], [8.37, 6.81, 8.34], [3.08, 8.09, 13.42], [2.09, 6.15, 11.7], [2.17, 14.87, 7.5], [7.33, 2.77, 3.63], [6.38, 6.81, 13.92], [2.38, 11.94, 6.11], [7.51, 0.51, 10.16], [4.69, 11.35, 7.63], [4.12, 4.35, 12.2], [14.78, 7.83, 5.7], [13.2, 11.28, 5.25], [12.51, 8.68, 13.21], [9.95, 14.52, 9.13], [3.9, 5.42, 8.28], [10.2, 1.33, 6.03], [4.57, 13.87, 10.34], [14.63, 13.27, 3.82], [13.37, 0.44, 10.88], [12.09, 8.32, 6.2], [1.8, 2.99, 4.55], [1.94, 9.06, 9.53], [14.37, 13.11, 9.43], [2.61, 12.33, 11.79], [5.77, 10.94, 14.24], [3.66, 6.58, 4.16], [0.39, 3.15, 9.47], [5.04, 1.61, 2.45], [4.58, 10.05, 11.83], [7.69, 8.87, 10.91], [14.29, 5.5, 0.58], [10.66, 11.56, 14.38], [8.68, 13.29, 0.22], [13.72, 4.9, 3.3], [11.15, 6.54, 10.07], [4.12, 9.54, 1.27], [0.4, 10.69, 7.86], [10.41, 3.78, 10.8], [12.05, 2.69, 8.26], [2.41, 9.05, 3.75], [6.09, 8.03, 5.15], [12.65, 0.66, 4.82], [12.05, 2.62, 13.84], [8.75, 7.86, 0.01], [14.55, 14.14, 14.72], [7.63, 10.94, 9.07], [6.97, 1.84, 14.24]]}}, "density": {"method": "The volume that VASP's r²SCAN+rVV10 gave after the learned potential's quench.", "known_error": "It was about 4% under the measured density in 32 chalcogenide glasses and films.", "g_per_cm3": 5.98}, "thermal_conductivity": {"method": "Calculated by the harmonic theory of Allen and Feldman, in r²SCAN+rVV10 without spin, by our plane-wave PAW DFT code. That relaxed the cell's atoms again at its volume, to 0.003 eV/Å, and found its force constants by perturbation theory, at 420 eV and Γ. They were interpolated to 4×4×4 wavevectors. The long-ranged forces of the Born charges are left out in this cell, where the filled and empty levels at that k-point, which may be a defect's, lie within 0.5 eV, and the levels there are smeared by 0.05 eV. A mode's diffusivity sums its couplings to the others by the heat flux, and we gave that sum's delta function a Gaussian's standard deviation of 0.26 meV, which is four spacings of the lower half of the modes. The modes have Bose–Einstein statistics, and the structure is frozen at every temperature. Anharmonicity, the long free paths of sound waves, any electrons' heat and a film's interfaces are left out.", "known_error": "It usually reads low, and it failed its check on changes. For about 35 chalcogenide glasses and films at room temperature, it gave a median of about 0.75 of the measured value, and 0.6 to 1.15 for eight in ten. Most bulk selenides read about 0.7, as did Ge₂Sb₂Te₅, the best-measured film, while one laboratory's films and two Te-rich glasses mostly read high. It followed the changes among bulk Ge–Ga–Se glasses, but among like tellurides it did worse than assuming none. Other temperatures are unchecked, and many such glasses soften or crystallise below 600 K.", "at_300_k_w_per_m_k": 0.16, "along_x_y_and_z_at_300_k_w_per_m_k": [0.162, 0.152, 0.167], "by_temperature_w_per_m_k": {"100 K": 0.151, "150 K": 0.156, "200 K": 0.158, "250 K": 0.159, "300 K": 0.16, "400 K": 0.161, "500 K": 0.161, "600 K": 0.161}}, "run_times": ["r²SCAN+rVV10 relaxation, perturbation theory and Allen–Feldman sums in our DFT code (100 atoms): 4,273 s on 16 vCPUs (AMD EPYC)."]}